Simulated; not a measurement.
{"formula": "K3Li3As2", "space_group": "R-3m", "property": "spin–orbit splittings at the band edges", "method": {"name": "r²SCAN with spin–orbit coupling", "program": "dft", "known_error": "In our tests on 11 semiconductors with no atom heavier than tellurium, r²SCAN's split-off energies were typically 5% under the measured ones (in Carrier and Wei, arXiv:cond-mat/0403409), while its gaps are usually too narrow, and its spin splittings have had only one test against measurement (Sakano et al., arXiv:1205.3005)."}, "notes": ["The bands, and so the gap, were made self-consistent with spin–orbit coupling, with no atom moved.", "The crystal has an inversion, which with time reversal keeps every level twofold, so no band's spins are split.", "Coordinates of k are in the reciprocal axes of the conventional cell.", "The remaining notes are on the crystal's structure and ground state.", "The gap in r²SCAN+rVV10 is typically 20 to 30% too narrow, by our tests."], "values": {"r²SCAN_gap_without_the_coupling_eV": 1.44, "r²SCAN_gap_with_the_coupling_eV": 1.41, "valence_top_at": "zone-boundary point k = (0, 0, 1.5)", "conduction_bottom_at": "Γ", "valence_spin_splitting_meV": 0, "valence_spin_splitting_coefficient_α_eV_Å": 0, "conduction_spin_splitting_meV": 0, "conduction_spin_splitting_coefficient_α_eV_Å": 0}, "structure": {"cell": {"a": 5.914, "c": 22.078}, "sites": [["K", "3a", 0, 0, 0], ["K", "6c", 0, 0, 0.3968], ["Li", "9d", 0.5, 0, 0.5], ["As", "6c", 0, 0, 0.2472]], "relaxed_in": "r²SCAN+rVV10", "starting_structure": "a calculated one, made by putting other elements into a structure from the Materials Project or the Crystallography Open Database and relaxing it with the learned potential PET-OMat"}, "ground_state": {"method": "r²SCAN+rVV10", "program": "dft", "energy_above_hull_meV_per_atom": 37, "magnetic_order": "none"}, "notes_on_the_results": {"notes": ["Without the coupling, neither edge is a threefold level that lies clear of the other bands, so no split-off energy is given."]}, "run_times": {"this_property": ["r²SCAN single point, 2 runs (8 atoms): 3 s (49 k-points) and 5 s (196 k-points) on 4 vCPUs (AMD EPYC).", "r²SCAN single point with band energies, 3 runs (8 atoms, 49 k-points): from 5 s (bands at 15 k-points) to 6 s (bands at 21 k-points) on 4 vCPUs, summing to 17 s.", "r²SCAN+SOC single point with band energies (8 atoms, 49 k-points, with a search for the band edges over many further k-points): 5 s on 16 vCPUs (Intel Xeon).", "Together these used 3.0 vCPU-minutes."]}}